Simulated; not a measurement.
{"formula": "MgCdTe2", "space_group": "I-42d", "property": "point defect", "of": {"defect": "interstitial Cd"}, "method": {"name": "HSE06 supercell at one k-point, with the atoms held where r²SCAN+rVV10 left them after a search in PBEsol, and corrected for its size", "program": "VASP 6.6.1, with our DFT code for the band gap and the permittivities, and pydefect 0.10.1 for the correction", "known_error": "This sort of defect wasn't checked systematically, but donors' levels deeper than 0.1 eV were 0.3 eV from measured ones on average, and anion vacancies' 0.5 eV."}, "notes": ["Charges from +2 to 0 were calculated, in a supercell of 48 atoms whose images lie 12.1 Å apart. There, at one mean-value k-point, away from Γ, VASP relaxed seven defect structures with PBEsol, and then, with r²SCAN+rVV10, the best at each charge that the defect held. A relaxation stops, often at its first step in the second functional, once it is predicted to gain under 4 meV more in the first or 8 meV in the second, and that gain is counted. One that runs out of steps may have up to 50 meV left. The size correction (after Kumagai and Oba) uses a static permittivity of 8.6 to 8.7 by axis.", "Each charge's spin was chosen in PBEsol, at a k-point that splits degenerate levels, so a higher one may be the true one. Only its likeliest places were calculated, so a lower one may have been missed. Only the nearest neighbours are listed, so longer bonds may be left out.", "The remaining notes are on the crystal's structure and ground state.", "The gap in r²SCAN+rVV10 is typically 20 to 30% too narrow, by our tests.", "With spin–orbit coupling a gap in r²SCAN+rVV10 is usually too narrow, so it needn't be nearer the real one than the gap without."], "caution": "Some of these results are doubtful; see the notes after them.", "values": {"host_band_gap_eV": 2.45, "stable_charges": [2, 1, 0], "further_charges_may_be_stable": true, "transition_levels": [{"charges": "+2/+1", "above_valence_band_eV": 1.55, "below_conduction_band_eV": 0.9}, {"charges": "+1/0", "above_valence_band_eV": 1.68, "below_conduction_band_eV": 0.77}]}, "structure": {"cell": {"a": 6.471, "c": 12.977}, "sites": [["Mg", "4a", 0, 0, 0], ["Cd", "4b", 0, 0, 0.5], ["Te", "8d", 0.2441, 0.25, 0.125]], "relaxed_in": "r²SCAN+rVV10", "starting_structure": "a calculated one from the Materials Project"}, "ground_state": {"method": "r²SCAN+rVV10", "program": "our DFT code", "energy_above_hull_meV_per_atom": 3, "magnetic_order": "none"}, "notes_on_the_results": {"notes": ["VASP then ran HSE06 on three of the defect's structures and on the perfect cell, with the atoms held. Those are the states that were stable in r²SCAN or might become so, and the hybrid hasn't tested any other charge. The valence-band top is the perfect cell's highest level, moved by r²SCAN's step from its k-point to the true top, and the gap of 2.5 eV is HSE06's by our DFT code. These values leave out spin–orbit coupling, which narrows the ground state's gap by 0.26 eV.", "As the Fermi level rises through the gap, the defect's charge goes from +2 to +1, then 0. (+2/+1) lies 1.55 eV above the valence-band top and 0.90 eV below the conduction-band bottom. (+1/0) lies 1.68 eV above the valence-band top and 0.77 eV below the conduction-band bottom. No negative state was found to be stable in the gap.", "Counting from the valence-band top, the study from r²SCAN+rVV10's energies, in the same gap, has (+2/+1) at 1.41 eV; (+1/0) at 1.59 eV.", "At a charge of +2, it has 4 Te at 2.82 to 2.85 Å, 3 Mg at 3.36 Å and 3 Cd at 3.38 to 3.41 Å. At a charge of +1, with one unpaired electron and 48% of the atoms' spin on one Cd, it has 2 Mg at 2.99 Å, 2 Cd at 2.99 Å and 6 Te at 3.22 to 3.27 Å. At a charge of 0, it has 2 Mg at 2.85 Å, 2 Cd at 2.90 Å and 6 Te at 3.31 to 3.36 Å.", "No run was made at a negative charge, since the search stops where PBEsol shows no level of the defect's own for more electrons, so such a state isn't ruled out.", "The charge +1 is stable by only 0.06 eV, which is within this method's error, so it may not be stable at all. HSE06 often makes so wide a gap too narrow, by a few tenths of an eV or, in the widest, by over 2 eV, so levels may lie further from one edge or both than is given, and one just inside the true gap may be missed."]}, "run_times": {"this_property": ["Our DFT code, r²SCAN single point, 2 runs (8 atoms): 8 s (32 k-points) and 11 s (147 k-points) on 4 vCPUs (AMD EPYC).", "Our DFT code, r²SCAN single point with band energies, 3 runs (8 atoms): from 6 s (32 k-points, bands at 3 k-points) to 11 s (32 k-points, bands at 39 k-points) on 4 vCPUs (AMD EPYC), summing to 27 s.", "Our DFT code, HSE06 single point (8 atoms, 32 k-points): 25 s on 16 vCPUs (AMD EPYC).", "Our DFT code, r²SCAN DFPT Γ-point phonons, permittivity and Born charges with their ground state (8 atoms, 75 k-points, further k-points of its own for the field's response): 50 s on 16 vCPUs (AMD EPYC).", "pydefect, finite-size charge corrections, 9 runs: 2 s each on 4 vCPUs, summing to 18 s.", "Its runs, timed or not, include those on the perfect crystal, and the semilocal search for the defect's structures."]}}